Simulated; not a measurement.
{"formula": "MgNiZn", "space_group": "I4mm", "property": "optical response and colour of a metal", "method": {"name": "r²SCAN", "program": "dft", "known_error": "In our tests on 21 metals, its reflectance near 633 nm missed the measured one by 4 percentage points in the median, but by 19 to 28 in copper, TiN and AuAl₂, and in an earlier test by 38 in VN."}, "notes": ["The spectrum is that of independent particles, without local fields or spin–orbit coupling. The free electrons' damping isn't calculated, but taken as 0.1 eV. The transitions between bands are smeared by 0.1 eV, and their lifetimes, which would smooth peaks and dips, are left out.", "A reflectance is a flat surface's at normal incidence, and the colour is that of its mirror reflection in daylight. They and ε are means over polarisations. The film is free-standing and has that mean ε, and the sunlight is AM1.5G. The sphere is far smaller than the wavelength, and a value for a range is a mean over photon energy. The dip is the lowest clear local minimum from 390 to 750 nm, and its place is only rough.", "The lowest plasmon is taken as the first energy at which ε₁ rises through zero with an ε₂ under 2, or under 5 if that zero is sharp. The strongest peak of energy loss can lie far higher. Over 8 eV ε₁ often grazes zero, so the plasmon can be many eV wide, and another zero could have counted. Its energy hasn't been tested against measurement."], "structure": {"cell": {"a": 3.001, "c": 9.383}, "sites": [["Mg", "2a", 0, 0, 0], ["Ni", "2a", 0, 0, 0.3297], ["Zn", "2a", 0, 0, 0.7002]], "relaxed_in": "r²SCAN", "starting_structure": "a calculated one from the Alexandria database"}, "values": {"unscreened_plasma_energy_of_free_electrons_eV": 6.02, "least_unscreened_plasma_energy_over_polarisations_eV": 5.63, "polarisation_of_plasmon_and_onset": "none, as they are those of the mean ε", "lowest_plasmon_eV": 12.72, "interband_onset_eV": null, "reflectance_percent": {"450 nm": 56, "550 nm": 46, "633 nm": 47, "650 nm": 48}, "permittivity_at_633_nm": {"ε1": -0.54, "ε2": 12}, "dip_in_reflectance": {"wavelength_nm": 520, "reflectance_percent": 44}, "interband_ε2": {"0.5 eV": 44, "0.75 eV": 31, "1 eV": 24, "1.25 eV": 18, "1.5 eV": 15, "2 eV": 12, "3 eV": 18, "5 eV": 5.2}, "plasmonic_quality_−ε1/ε2_at_633_nm": 0.04, "colour_CIELAB": {"L*": 73, "a*": 6, "b*": -9, "C*": 11}, "sunlight_absorbed_by_an_opaque_piece_percent": 37, "daylight_through_a_10_nm_film_percent": 31, "width_of_hyperbolic_range_eV": 0.0, "absorption_of_a_small_sphere_in_water_um2_per_um3": {"400 to 700 nm": 15, "700 to 1350 nm": 6.7}, "mean_interband_ε2_from_800_to_2500_nm": 24}, "ground_state": {"method": "r²SCAN", "program": "dft", "energy_above_hull_meV_per_atom": 105, "magnetic_order": "none"}, "notes_on_the_results": {"notes": ["The free electrons' plasma energy is 6.02 eV (6.2 across c and 5.6 along c). The mean ε₁ first rises through zero at 1.99 eV, but with an ε₂ of 13 that is too damped to count as a plasmon. The lowest zero that is sharp, or has little loss, is the plasmon at 12.72 eV.", "Up to 8 eV, the mean ε₂ of the transitions between bands has a local peak of 25 at 2.8 eV. It is already over 1 at 0.3 eV, the lowest energy that is looked at, so no onset is given. A clear window, in which it stays under 1 just above the plasmon, is looked for only where the plasmon lies under 5 eV.", "At 633 nm, by axis, ε is −0.86 + 11i across c and 0.12 + 15i along c. Depending on the polarisation, it reflects 46% across c and 49% along c, a contrast of 3 points.", "Between 0.5 and 5 eV, a small sphere of it in water absorbs with its most prominent peak at 1.88 eV, where its cross-section for each volume is 17 μm² per μm³ and ε is −2.4 + 11i for the polarisation that absorbs most. By 5 eV that cross-section has risen further, to 103. The sphere's plasmon needs ε₁ near −3.5 and a small ε₂.", "From 2.62 eV to 2.81 eV, ε₁ is negative for one polarisation and positive for another, and that is the widest of several such stretches. But to count as hyperbolic it has to be larger in size than ε₂ in both, and no such range is 0.05 eV wide. Within that stretch it comes nearest at 2.77 eV, where ε is 4.4 + 25i across c and −4.2 + 23i along c.", "The remaining notes are on the crystal's structure and ground state.", "The crystal lies 105 meV per atom above another structure of this formula, one built by analogy with a form of MgCoZn, in space group Imma."]}, "run_times": {"this_property": ["r²SCAN single point with independent-particle optics (3 atoms, 1,600 k-points, 800-point k-mesh for the optics, 40 bands, k·p interpolation between the k-points): 46 s on 4 vCPUs (Intel Xeon)."]}}